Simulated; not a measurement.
{"formula": "Ba2LaAl2Sb4", "space_group": "C2/m", "property": "optical response and colour of a metal", "method": {"name": "r²SCAN+rVV10", "program": "dft", "known_error": "In our tests on 21 metals, its reflectance near 633 nm missed the measured one by 4 percentage points in the median, but by 19 to 28 in copper, TiN and AuAl₂, and in an earlier test by 38 in VN."}, "notes": ["The spectrum is that of independent particles, without local fields or spin–orbit coupling. The free electrons' damping isn't calculated, but taken as 0.1 eV. The transitions between bands are smeared by 0.1 eV, and their lifetimes, which would smooth peaks and dips, are left out.", "A reflectance is a flat surface's at normal incidence, and the colour is that of its mirror reflection in daylight. They and ε are means over polarisations. The film is free-standing and has that mean ε, and the sunlight is AM1.5G. The sphere is far smaller than the wavelength, and a value for a range is a mean over photon energy.", "r²SCAN+rVV10 misplaces the f levels of La, so the transitions from or to them are unreliable.", "The lowest plasmon is taken as the first energy at which ε₁ rises through zero with an ε₂ under 2, or under 5 if that zero is sharp. The strongest peak of energy loss can lie far higher. Over 8 eV ε₁ often grazes zero, so the plasmon can be many eV wide, and another zero could have counted. Its energy hasn't been tested against measurement."], "values": {"unscreened_plasma_energy_of_free_electrons_eV": 2.37, "least_unscreened_plasma_energy_over_polarisations_eV": 1.27, "polarisation_of_plasmon_and_onset": "in the direction in which the crystal conducts best", "lowest_plasmon_eV": 11.48, "interband_onset_eV": null, "reflectance_percent": {"450 nm": 42, "550 nm": 36, "633 nm": 37, "650 nm": 37}, "permittivity_at_633_nm": {"ε1": 13, "ε2": 9.1}, "interband_ε2": {"0.5 eV": 8.8, "0.75 eV": 7.3, "1 eV": 4.8, "1.25 eV": 5.0, "1.5 eV": 6.5, "2 eV": 9.6, "3 eV": 14, "5 eV": 9.0}, "colour_CIELAB": {"L*": 68, "a*": 2, "b*": -5, "C*": 6}, "sunlight_absorbed_by_an_opaque_piece_percent": 63, "daylight_through_a_10_nm_film_percent": 38, "width_of_hyperbolic_range_eV": 0.13, "absorption_of_a_small_sphere_in_water_um2_per_um3": {"400 to 700 nm": 8.9, "700 to 1350 nm": 5.0}, "mean_interband_ε2_from_800_to_2500_nm": 6.2}, "structure": {"cell": {"a": 16.675, "b": 4.649, "c": 8.131, "beta": 109.74}, "sites": [["Ba", "4i", 0.1294, 0, 0.5608], ["La", "2a", 0, 0, 0], ["Al", "4i", 0.3257, 0, 0.0091], ["Sb", "4i", 0.2101, 0, 0.1887], ["Sb", "4i", 0.4791, 0, 0.2599]], "relaxed_in": "r²SCAN+rVV10", "starting_structure": "a calculated one from the Alexandria database"}, "ground_state": {"method": "r²SCAN+rVV10", "program": "dft", "energy_above_hull_meV_per_atom": 62, "magnetic_order": "none"}, "notes_on_the_results": {"notes": ["The free electrons' plasma energy is 2.37 eV (3.5 along b, 1.7 at 38° from a and 1.3 at 18° from c). The plasmon is given for light polarised in the direction in which the crystal conducts best. That polarisation's ε₁ first rises through zero at 1.04 eV, but with an ε₂ of 4.4 that is too damped to count as a plasmon. With such a loss a zero counts only if its width is under a fifth of its energy, and this one's width is 0.31 eV. The lowest zero that is sharp, or has little loss, is the plasmon at 11.48 eV.", "Up to 8 eV, the mean ε₂ of the transitions between bands has a local peak of 14 at 3.2 eV. For light polarised in the direction in which the crystal conducts best, the ε₂ of the transitions between bands is already over 1 at 0.3 eV, the lowest energy that is looked at, so no onset is given. A clear window, in which it stays under 1 just above the plasmon, is looked for only where the plasmon lies under 5 eV.", "At 633 nm, depending on the polarisation, the reflectance runs from 35 to 41%, a contrast of 6 points.", "Between 0.5 and 5 eV, a small sphere of it in water absorbs with its most prominent peak at 0.96 eV, where its cross-section for each volume is 8.3 μm² per μm³ and ε is −2.6 + 5.1i for the polarisation that absorbs most. By 5 eV that cross-section has risen further, to 60. The sphere's plasmon needs ε₁ near −3.5 and a small ε₂.", "From 0.50 eV to 0.63 eV the crystal is hyperbolic: ε₁ is negative for one polarisation and positive for another, and in both larger in size than ε₂. The loss matters least at 0.56 eV, where ε is −27 + 15i along b and 12 + 9.8i at 21° from c. Its lower end is set by the positive ε₁, and just beyond it ε is 9.4 + 9.4i at 30° from c. Its upper end is set by the positive ε₁, and just beyond it ε is 11 + 12i at 18° from c."]}, "run_times": {"this_property": ["r²SCAN+rVV10 single point with independent-particle optics (9 atoms, 225 k-points, 152 bands, k·p interpolation between the k-points): 57 s on 16 vCPUs (AMD EPYC)."]}}